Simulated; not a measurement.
{"formula": "YZr2Cu", "space_group": "P4mm", "property": "Bader charges", "method": {"name": "r²SCAN, with Bader's analysis of an all-electron density by linearised augmented plane waves (LAPW), on the structure that was relaxed by PAW", "program": "The DFT code, after a first analysis in the DFT code", "known_error": "LAPW is used since a first analysis by PAW showed a very flat density between the atoms. There a small change of the density can create, remove or multiply the electrons outside the atoms, and the DFT code warns that even a small error or strain can change an atom's charge by over 1 e. We give no figure for LAPW's own error, and these values are for one functional, one volume and one k-mesh, and for its default basis. A larger basis can still change or remove a faint maximum."}, "notes": ["Sites are numbered by element in the order of the structure's list, and are given only where an element's atoms differ by 0.05 e or more.", "A Bader charge is not an oxidation state: in a salt it's usually smaller, and in an alloy it also counts how the atoms share the space.", "Our own script averages the atoms' charges, and gives any maximum of the density on a bond between two like atoms of a non-metal or metalloid to those atoms.", "Electrons between the atoms, as in an electride, count as an atom's unless the density has a maximum there."], "structure": {"cell": {"a": 3.293, "c": 8.246}, "sites": [["Y", "1a", 0, 0, 0], ["Zr", "1a", 0, 0, 0.4227], ["Zr", "1b", 0.5, 0.5, 0.6761], ["Cu", "1b", 0.5, 0.5, 0.2372]], "relaxed_in": "r²SCAN", "starting_structure": "a calculated one from the Alexandria database"}, "values": {"mean_charges_e": {"Y": 1.17, "Zr": 0.15, "Cu": -1.47}, "charges_of_unlike_sites_e": {"Zr1": 0.76, "Zr2": -0.47}, "mean_basin_volumes_Å3": {"Y": 19.4, "Zr": 23.8, "Cu": 22.4}}, "ground_state": {"method": "r²SCAN", "program": "dft", "energy_above_hull_meV_per_atom": 73, "magnetic_order": "none"}, "notes_on_the_results": {"notes": ["LAPW finds no maxima of the density that belong to no atom, but a small change of the density could create some.", "A run by PAW on the same build, with a cutoff of 700 eV, has no electrons outside the atoms, and the same charges within 0.01 e."]}, "run_times": {"this_property": ["r²SCAN single point with Bader charges (4 atoms, 2,312 k-points): 40 s on 4 vCPUs (AMD EPYC).", "r²SCAN all-electron LAPW single point with Bader charges (4 atoms, 2,312 k-points): 1.9 min on 4 vCPUs (Intel Xeon).", "r²SCAN single point with Bader charges (4 atoms, 2,312 k-points, 700 eV cutoff): 25 s on 4 vCPUs (Intel Xeon).", "Together these used 12 vCPU-minutes."]}}